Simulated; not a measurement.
{"formula": "Zr3AuZn3", "space_group": "Imm2", "property": "electric field gradients and quadrupole couplings", "method": {"name": "r²SCAN", "program": "dft", "known_error": "These runs use the DFT code's usual PAW data, as the ground state did."}, "notes": ["The gradients are for atoms at rest. Vzz is the tensor's principal value of largest size. A coupling is the size of eQVzz/h, for the isotope's tabulated quadrupole moment Q (Stone, IAEA, INDC(NDS)-0833, 2021). A site's number counts its element's sites in the structure's order.", "Spin–orbit coupling is left out, which can move the gradients at and beside Au. In our tests it moved some heavy elements' by next to nothing, and Bi's in Bi₂Se₃ by over half.", "The gradients are those of the magnetic state, whose order, uneven filling of the orbitals or slight distortion can give a site a gradient or an asymmetry that the structure's symmetry forbids. Where it makes a site's atoms differ, the largest is given. An NQR line leaves out the hyperfine field of that order, which would split it."], "caution": "The crystal's structure or ground state is in some doubt; see the notes after the results.", "values": {"sites": {"Zr1": {"Vzz_1e21_V_per_m2": -6.35, "asymmetry": 0.49, "isotope": "91Zr", "quadrupole_coupling_size_MHz": 27.0, "highest_NQR_line_MHz": 7.77}, "Zr2": {"Vzz_1e21_V_per_m2": -3.97, "asymmetry": 0.76, "isotope": "91Zr", "quadrupole_coupling_size_MHz": 16.9, "highest_NQR_line_MHz": 4.64}, "Zr3": {"Vzz_1e21_V_per_m2": -7.88, "asymmetry": 0.55, "isotope": "91Zr", "quadrupole_coupling_size_MHz": 33.5, "highest_NQR_line_MHz": 9.56}, "Au": {"Vzz_1e21_V_per_m2": 35.9, "asymmetry": 0.13, "Vzz_axis": "along a", "isotope": "197Au", "quadrupole_coupling_size_MHz": 475, "highest_NQR_line_MHz": 238}, "Zn1": {"Vzz_1e21_V_per_m2": 6.46, "asymmetry": 0.13, "isotope": "67Zn", "quadrupole_coupling_size_MHz": 19.0, "highest_NQR_line_MHz": 5.69}, "Zn2": {"Vzz_1e21_V_per_m2": 8.39, "asymmetry": 0.15, "isotope": "67Zn", "quadrupole_coupling_size_MHz": 24.7, "highest_NQR_line_MHz": 7.39}, "Zn3": {"Vzz_1e21_V_per_m2": 5.47, "asymmetry": 0.31, "isotope": "67Zn", "quadrupole_coupling_size_MHz": 16.1, "highest_NQR_line_MHz": 4.75}}}, "structure": {"cell": {"a": 3.251, "b": 4.276, "c": 18.667}, "sites": [["Zr", "2a", 0, 0, 0], ["Zr", "2a", 0, 0, 0.401], ["Zr", "2b", 0, 0.5, 0.1971], ["Au", "2b", 0, 0.5, 0.7664], ["Zn", "2a", 0, 0, 0.5584], ["Zn", "2a", 0, 0, 0.8452], ["Zn", "2b", 0, 0.5, 0.629]], "relaxed_in": "r²SCAN", "starting_structure": "a calculated one from the Alexandria database"}, "ground_state": {"method": "r²SCAN", "program": "dft", "energy_above_hull_meV_per_atom": 69, "magnetic_order": "ferromagnetic", "kind_of_order_is_decided_in_this_method": false}, "notes_on_the_results": {"notes": ["By Löwdin's projections in the DFT code, Au's d orbitals hold 9.59 electrons, and dxy + dx²−y² − (dxz + dyz)/2 − dz² is −0.03, with z along the axis of Vzz. These counts move charge from anions to cations, so they compare only between sites with like neighbours, and to about 0.03 electron. A positive imbalance makes Vzz more positive, but uneven p orbitals, which aren't counted, often outweigh it.", "The gradient at Au is less sure than the known error says. Those of linear gold(I) were 11 to 38% too small, and those of square-planar gold(III) up to 1.9 mm/s off, most of all where the measured one is near zero.", "At Zr1, Zr2, Zr3, Zn1, Zn2 and Zn3, a coarser mesh of k-points may change the gradient by up to a quarter, or by 0.04 × 10²¹ V/m² where it is small.", "The remaining notes are on the crystal's structure and ground state.", "The magnetic order is undecided, since the lowest states are too close to rank with confidence. DFT often gives a metal weak moments that the real one lacks, so this one's may not be real."]}, "run_times": {"this_property": ["r²SCAN single point with electric field gradients (7 atoms, 3,125 k-points, spin-polarised): 3.7 min on 16 vCPUs (Intel Xeon).", "r²SCAN single point with electric field gradients on a coarser k-mesh as a check (7 atoms, 1,620 k-points, spin-polarised): 6.7 min on 4 vCPUs (Intel Xeon).", "r²SCAN single point (7 atoms, 720 k-points, spin-polarised): 63 s on 16 vCPUs (AMD EPYC).", "Together these used 1.7 vCPU-hours."]}}